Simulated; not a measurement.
{"formula": "Ba2SrCaO4", "space_group": "P2/m", "property": "phonon spectrum", "method": {"name": "harmonic phonons by finite displacements in r²SCAN", "program": "The DFT code for the forces and phonopy 4.13 for the interpolation, with our own scripts for the force constants and sums", "known_error": "In our tests of r²SCAN on insulators without moments, the highest optical frequency at Γ, without any longitudinal shift, was typically 1.3% from the measured one (91 crystals) and the entropy at 298 K 1.2% (62), with nine in ten within about 6 and 4%, but one soft polar mode was 30% too low."}, "notes": ["The force constants are from frozen waves at 10 distinct wavevectors, on a superlattice that is at least 14 Å across.", "The LO–TO splitting is from Born charges and ε∞ found by perturbation theory with r²SCAN.", "The optical frequencies at Γ are without the shift of the longitudinal modes.", "The sums over the modes are given whether or not the crystal survives to each temperature, and leave out anharmonicity and thermal expansion.", "An instability between the calculated wavevectors could be missed, as could a weak one to a uniform strain.", "The Debye temperature is that of a Debye spectrum with the same mean frequency, and can lie far from the usual one, which rests on the sound waves.", "The dispersion's lines are in the reciprocal axes of the conventional cell, and run from Γ up to the wave that doubles the primitive cell. A point with * is interpolated, which is least sure for the lowest branches, and can make a real mode imaginary. At ζ = 0 the longitudinal modes have their shift for that direction.", "Wavevectors q are in the reciprocal axes of the conventional cell.", "The remaining notes are on the crystal's structure and ground state.", "The gap in r²SCAN is typically 20 to 30% too narrow, by our tests."], "structure": {"cell": {"a": 6.422, "b": 3.712, "c": 6.491, "beta": 109.21}, "sites": [["Ba", "1a", 0, 0, 0], ["Ba", "1e", 0.5, 0.5, 0], ["Sr", "1f", 0, 0.5, 0.5], ["Ca", "1g", 0.5, 0, 0.5], ["O", "2m", 0.2499, 0, 0.7283], ["O", "2n", 0.2635, 0.5, 0.2737]], "relaxed_in": "r²SCAN", "starting_structure": "a calculated one from the Alexandria database"}, "values": {"has_imaginary_modes": false, "highest_frequency_cm-1": 463, "optical_frequencies_at_gamma_cm-1": [63, 67, 84, 86, 110, 120, 129, 138, 140, 185, 203, 206, 209, 210, 227, 260, 279, 284, 318, 400, 437], "highest_longitudinal_frequency_at_gamma_cm-1": 463, "frequencies_at_zone_boundary_cm-1": {"q = (0, 0, 1/2)": [53, 53, 77, 80, 82, 89, 118, 122, 137, 147, 162, 169, 174, 184, 202, 219, 245, 252, 262, 296, 342, 358, 437, 460], "q = (1/2, 0, 0)": [55, 59, 59, 65, 102, 106, 113, 116, 130, 161, 166, 167, 180, 190, 198, 218, 253, 254, 259, 284, 346, 358, 432, 452], "q = (1/2, 1/2, 1/2)": [58, 66, 67, 77, 105, 112, 115, 129, 142, 148, 155, 175, 203, 212, 215, 227, 235, 245, 280, 283, 301, 322, 394, 436], "q = (1/2, 0, 1/2)": [60, 66, 70, 76, 96, 108, 109, 110, 135, 146, 148, 161, 170, 197, 199, 216, 221, 227, 267, 277, 356, 379, 414, 430], "q = (0, 1/2, 0)": [67, 80, 94, 100, 131, 132, 136, 142, 143, 151, 153, 171, 205, 220, 239, 247, 258, 261, 276, 281, 293, 331, 367, 416], "q = (0, 1/2, 1/2)": [71, 74, 94, 102, 106, 112, 128, 155, 164, 167, 167, 172, 177, 181, 231, 250, 257, 268, 283, 290, 328, 343, 374, 374], "q = (1/2, 1/2, 0)": [73, 80, 84, 94, 110, 129, 137, 138, 147, 161, 164, 176, 177, 194, 233, 247, 250, 262, 281, 305, 323, 350, 365, 381]}, "dispersion_cm-1": {"(ζ, 0, 0)": {"ζ = 0": [0, 0, 0, 63, 68, 86, 87, 116, 120, 129, 140, 183, 186, 206, 209, 210, 227, 254, 279, 284, 311, 400, 437, 453], "ζ = 1/8*": [20, 21, 37, 63, 68, 88, 91, 118, 121, 132, 141, 184, 189, 204, 209, 211, 229, 252, 277, 283, 311, 399, 435, 453], "ζ = 1/4*": [36, 40, 64, 69, 69, 92, 102, 121, 122, 141, 146, 182, 191, 198, 204, 221, 235, 251, 272, 281, 315, 394, 432, 453], "ζ = 3/8*": [49, 53, 62, 68, 94, 98, 114, 118, 124, 152, 156, 175, 189, 191, 199, 221, 244, 257, 263, 282, 327, 377, 432, 453], "ζ = 1/2": [55, 59, 59, 65, 102, 106, 113, 116, 130, 161, 166, 167, 180, 190, 198, 218, 253, 254, 259, 284, 346, 358, 432, 452]}, "(0, ζ, 0)": {"ζ = 0": [0, 0, 0, 66, 67, 84, 89, 110, 129, 131, 138, 185, 197, 203, 206, 209, 210, 260, 279, 284, 318, 400, 437, 448], "ζ = 1/8*": [30, 32, 56, 69, 82, 90, 100, 111, 134, 140, 144, 183, 198, 200, 204, 211, 237, 263, 273, 281, 315, 387, 423, 446], "ζ = 1/4*": [51, 58, 74, 98, 104, 108, 111, 125, 142, 151, 161, 178, 182, 207, 210, 221, 261, 270, 270, 300, 304, 353, 388, 439], "ζ = 3/8*": [62, 78, 81, 106, 122, 123, 126, 139, 146, 157, 163, 163, 196, 214, 233, 234, 252, 264, 280, 293, 310, 343, 354, 425], "ζ = 1/2": [67, 80, 94, 100, 131, 132, 136, 142, 143, 151, 153, 171, 205, 220, 239, 247, 258, 261, 276, 281, 293, 331, 367, 416]}, "(0, 0, ζ)": {"ζ = 0": [0, 0, 0, 63, 67, 84, 86, 110, 120, 135, 140, 177, 201, 204, 206, 210, 227, 243, 279, 284, 314, 400, 437, 463], "ζ = 1/8*": [20, 21, 37, 65, 71, 84, 86, 113, 121, 138, 141, 175, 204, 204, 207, 211, 228, 241, 277, 280, 317, 398, 437, 462], "ζ = 1/4*": [37, 38, 69, 72, 78, 84, 85, 122, 122, 145, 145, 168, 199, 200, 206, 220, 233, 249, 272, 274, 322, 391, 436, 462], "ζ = 3/8*": [49, 49, 74, 82, 82, 86, 103, 123, 132, 155, 156, 157, 187, 190, 205, 217, 240, 256, 267, 283, 330, 375, 436, 461], "ζ = 1/2": [53, 53, 77, 80, 82, 89, 118, 122, 137, 147, 162, 169, 174, 184, 202, 219, 245, 252, 262, 296, 342, 358, 437, 460]}}, "density_of_states": {"bin_width_cm-1": 25, "percent_of_modes": [0, 1, 9, 10, 10, 9, 11, 7, 8, 5, 9, 5, 3, 3, 3, 3, 2, 3, 0]}, "mean_frequency_cm-1": 198, "mean_frequency_by_element_cm-1": {"Ba": 101, "Sr": 142, "Ca": 180, "O": 266}, "debye_temperature_of_the_mean_frequency_K": 381, "widest_gap_cm-1": 0, "zero_point_energy_meV_per_atom": 36.9, "vibrational_free_energy_meV_per_atom": {"50 K": 36, "100 K": 33, "200 K": 16, "298 K": -11, "600 K": -136, "1000 K": -361}, "vibrational_entropy_J_per_K_mol_atoms": {"50 K": 3.0, "100 K": 9.9, "200 K": 22.1, "298 K": 30.8, "600 K": 47.4, "1000 K": 60.0}, "isochoric_heat_capacity_J_per_K_mol_atoms": {"50 K": 6.3, "100 K": 14.0, "200 K": 20.6, "298 K": 22.8, "600 K": 24.4, "1000 K": 24.7}, "isochoric_specific_heat_at_298_K_J_per_g_K": 0.391, "mean_on_site_force_constant_N_per_m": {"Ba": 101, "Sr": 119, "Ca": 90, "O": 74}, "rms_displacement_along_one_axis_at_298_K_Å": {"Ba": 0.09, "Sr": 0.081, "Ca": 0.1, "O": 0.104}, "rms_displacement_along_one_axis_at_0_K_Å": {"Ba": 0.038, "Sr": 0.039, "Ca": 0.053, "O": 0.067}, "rms_displacement_by_axis_at_298_K_Å": {"Ba": {"a": 0.088, "b": 0.088, "c": 0.094}, "Sr": {"a": 0.084, "b": 0.081, "c": 0.078}, "Ca": {"a": 0.099, "b": 0.11, "c": 0.09}, "O": {"a": 0.104, "b": 0.105, "c": 0.104}}}, "ground_state": {"method": "r²SCAN", "program": "dft", "energy_above_hull_meV_per_atom": 72, "magnetic_order": "none"}, "notes_on_the_results": {"notes": ["The zone's boundary is listed only where a wave doubles the cell. The softest mode there has 99% of its kinetic energy on Ba, and moves the atoms mostly along a. Ba moves furthest.", "The spectrum has no gap wider than 6 cm⁻¹."]}, "run_times": {"this_property": ["r²SCAN single point, 78 runs: from 6 s (8 atoms, 128 k-points) to 31 s (16 atoms, 64 k-points) on 4 vCPUs, summing to 23 min.", "r²SCAN single point, 25 runs (32 atoms, 32 k-points): 10 to 41 s each on 16 vCPUs, summing to 7.8 min.", "r²SCAN DFPT permittivity and Born charges with their ground state (8 atoms, 120 k-points, further k-points of its own for the field's response): 14 s on 16 vCPUs (Intel Xeon).", "phonopy, phonon spectrum and thermal properties from given force constants (8 atoms): 2 s on 4 vCPUs (AMD EPYC).", "phonopy, phonon density of states from given force constants (8 atoms): 2 s on 4 vCPUs (AMD EPYC).", "phonopy, phonon dispersion from given force constants (8 atoms): 1 s on 4 vCPUs (AMD EPYC).", "Together these used 3.7 vCPU-hours."]}}